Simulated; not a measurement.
{"formula": "C10H12N2O7", "space_group": "P1", "property": "orbital make-up of the electronic states", "method": {"name": "r²SCAN+rVV10, with Löwdin's projections of the states", "program": "our DFT code", "known_error": "In our tests on 61 crystals, our DFT code and VASP agreed within 0.05 eV on a centre and 1 point on a share nine times in ten, but another choice of orbitals often changes a share by 10 to 60% of itself, and typically moves a centre by 0.1 eV, or by 0.3 for an early metal's d and 0.7 for a metal's p."}, "notes": ["Our DFT code projects the states on free atoms' orbitals, made orthogonal by Löwdin's method, and our own script averages over energy, so counts and shares are approximate.", "A shell's centre is the mean energy of the middle 80% of its filled states, over all its element's atoms, and its marks are the means around their 10% and 90% points. Its count includes its share of the bonds, so a formally empty shell has one too.", "What a shell has below the lowest energy that is counted, as in the 2s bands of N, O and F, is left out, so its count can be short.", "Energies are from the valence-band top, and states are counted down to −12 eV. A shell may have gaps between its marks, so its centre is a mean and needn't be a level. Weight in a distant band can pull a mark far out, and the centre too.", "The shares of the highest filled and the lowest empty state are means over any states that are degenerate with them. Those within 0.3 eV can differ, since a flatter band nearby can outweigh that state.", "The rest of the states lies in shells that aren't named, such as most elements' outer s, or in no orbital, as between the atoms.", "The remaining notes are on the crystal's structure and ground state.", "In a crystal of molecules, the gap in r²SCAN+rVV10 was typically 35 to 45% narrower than by G₀W₀ in our tests."], "values": {"filled_shells": {"C 2p": {"electrons_per_atom": 2.5, "centre_eV": -4.91, "lower_mark_eV": -9.6, "upper_mark_eV": -0.9}, "H 1s": {"electrons_per_atom": 0.6, "centre_eV": -5.83, "lower_mark_eV": -9.9, "upper_mark_eV": -2.0}, "O 2p": {"electrons_per_atom": 4.7, "centre_eV": -3.12, "lower_mark_eV": -7.5, "upper_mark_eV": -0.4}, "N 2p": {"electrons_per_atom": 3.7, "centre_eV": -5.11, "lower_mark_eV": -8.7, "upper_mark_eV": -0.6}}, "shares_within_0.3_eV_of_the_valence_band_top_percent": {"O 2p": 61, "C 2p": 16, "N 2p": 13, "H 1s": 4, "the rest": 6}, "shares_within_0.3_eV_of_the_conduction_band_bottom_percent": {"C 2p": 59, "N 2p": 22, "O 2p": 16, "the rest": 3}, "shares_of_the_highest_filled_state_percent": {"O 2p": 65, "C 2p": 16, "N 2p": 8, "H 1s": 6, "the rest": 5}, "shares_of_the_lowest_empty_state_percent": {"C 2p": 58, "N 2p": 22, "O 2p": 16, "the rest": 4}}, "structure": {"cell": {"a": 4.44, "b": 6.395, "c": 9.657, "alpha": 81.49, "beta": 90.2, "gamma": 86.96}, "sites": [["C", "1a", 0, 0, 0], ["C", "1a", 0.0081, 0.4248, 0.5234], ["C", "1a", 0.1478, 0.5768, 0.6099], ["C", "1a", 0.228, 0.8751, 0.9285], ["C", "1a", 0.4471, 0.9083, 0.2923], ["C", "1a", 0.6059, 0.2365, 0.1368], ["C", "1a", 0.6359, 0.0189, 0.1795], ["C", "1a", 0.7736, 0.3232, 0.023], ["C", "1a", 0.84, 0.8982, 0.111], ["C", "1a", 0.9214, 0.7533, 0.637], ["H", "1a", 0.1299, 0.3478, 0.7941], ["H", "1a", 0.1359, 0.9647, 0.425], ["H", "1a", 0.1882, 0.3176, 0.4936], ["H", "1a", 0.3275, 0.5515, 0.8138], ["H", "1a", 0.3331, 0.647, 0.5491], ["H", "1a", 0.4704, 0.3754, 0.7163], ["H", "1a", 0.4531, 0.3373, 0.1881], ["H", "1a", 0.5317, 0.8893, 0.787], ["H", "1a", 0.7524, 0.491, 0.9838], ["H", "1a", 0.8017, 0.1622, 0.5841], ["H", "1a", 0.8731, 0.7293, 0.1434], ["H", "1a", 0.9077, 0.5165, 0.4282], ["O", "1a", 0.2741, 0.0409, 0.3534], ["O", "1a", 0.2834, 0.6865, 0.969], ["O", "1a", 0.3633, 0.9842, 0.8222], ["O", "1a", 0.4511, 0.7161, 0.3196], ["O", "1a", 0.7784, 0.7297, 0.7496], ["O", "1a", 0.7872, 0.3087, 0.604], ["O", "1a", 0.8892, 0.9104, 0.5413], ["N", "1a", 0.2748, 0.4552, 0.7414], ["N", "1a", 0.9631, 0.2077, 0.9548]], "relaxed_in": "r²SCAN+rVV10", "starting_structure": "a measured one from the Crystallography Open Database"}, "ground_state": {"method": "r²SCAN+rVV10", "program": "our DFT code", "energy_above_hull_meV_per_atom": 173, "magnetic_order": "none"}, "notes_on_the_results": {"notes": ["The remaining notes are on the crystal's structure and ground state.", "Its volume ends 6% smaller than in the measured structure from which it began. The calculation leaves out thermal and zero-point expansion."]}, "run_times": {"this_property": ["Our DFT code, r²SCAN+rVV10 single point with density of states (31 atoms, 72 k-points, 702-point k-mesh for the density of states): 73 s on 16 vCPUs (AMD EPYC)."]}}